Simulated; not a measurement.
{"series": "Ir(cyclo[CH2CHCHCHCHCH])* → Ir* + cyclo[CH2CHCHCHCHCH]*, on the clean faces of conductors", "what_changes": "the face", "about": "These values are gathered from the members' own records, and the series may have further members that aren't given here. A pair of members is compared in the methods that have both. The methods disagree on it if two put it in opposite orders, each by more than any stated margin, and it's otherwise too close to tell if one is within that margin. Signs are counted likewise. A percentage is null where the mean size is within the margin. Agreement between methods doesn't show that they're right.", "quantities": [{"quantity": "the reaction's energy, in eV", "methods_and_checks": ["Plane-wave PAW DFT. rev-vdW-DF2 made the structures and vibrations, from starts that learned potentials proposed, and r²SCAN+rVV10, optB88-vdW and RPBE are single points on those structures. optB88-vdW is close kin to rev-vdW-DF2, so their agreement shows little, and RPBE has no dispersion, so it binds large fragments too weakly. A star marks what is adsorbed. Each fragment is alone in its cell on a clean face, where a film that grows is crowded and rough. Energies are electronic, with no zero-point energy unless they say so. Against 9 binding energies of H, O and small molecules on Ru, Rh and Ir, derived from measurements, the mean absolute error was 0.33 eV (29% of the mean size) in rev-vdW-DF2, 0.49 (43%) in r²SCAN+rVV10, 0.33 (29%) in optB88-vdW and 0.29 (25%) in RPBE. In rev-vdW-DF2, all of them were too strong. RPBE's error is mostly that of NH₃ and two alkanes, which it binds too weakly or not at all. In rev-vdW-DF2, 7 differences between them of over 0.2 eV (0.61 on average) were 25% off, and 100% had the right sign. So rev-vdW-DF2 missed our pass mark (0.2 eV and 25%, with differences under 50% off and 85% right in sign). Trends between faces are barely tested. No measured case had a halogen, a precursor or a large ligand, or was on Mo or a compound. In all 26 whole reactions that were checked against tabulated enthalpies (of metal halides, carbonyls and RuO₄), all four methods put the way from the gaseous precursor to the film too far uphill, by a mean 1.6 to 1.9 eV a molecule (47% to 57% of the mean size). Their spread doesn't show this error, and how it's shared among the steps is unknown."], "members": [{"member": "Ir(100)", "rev-vdW-DF2": -0.63, "r²SCAN+rVV10": -0.69, "optB88-vdW": -0.6, "RPBE": 0.01}, {"member": "Ir(111)", "rev-vdW-DF2": 0.1, "r²SCAN+rVV10": 0.0, "optB88-vdW": 0.19, "RPBE": 0.91}, {"member": "Ir(211)", "rev-vdW-DF2": -0.04, "r²SCAN+rVV10": -0.05, "optB88-vdW": -0.02, "RPBE": 0.01}], "agreement": {"margin": 0.05, "all methods but RPBE": {"on_each_member's_sign": {"agree": 1, "disagree": 0, "too_close_to_tell": 2}, "on_each_pair's_order": {"agree": 2, "disagree": 0, "too_close_to_tell": 1}}, "all methods": {"on_each_member's_sign": {"agree": 0, "disagree": 0, "too_close_to_tell": 3}, "on_each_pair's_order": {"agree": 1, "disagree": 0, "too_close_to_tell": 2}}, "r²SCAN+rVV10 against rev-vdW-DF2": {"on_each_member's_sign": {"agree": 1, "disagree": 0, "too_close_to_tell": 2}, "on_each_pair's_order": {"agree": 2, "disagree": 0, "too_close_to_tell": 1}, "mean_difference": -0.0567, "mean_absolute_difference_as_percent_of_the_mean_size": 22.1, "mean_absolute_difference_in_changes_between_members_as_percent_of_their_mean_size": 12.3}, "optB88-vdW against rev-vdW-DF2": {"on_each_member's_sign": {"agree": 2, "disagree": 0, "too_close_to_tell": 1}, "on_each_pair's_order": {"agree": 3, "disagree": 0}, "mean_difference": 0.0467, "mean_absolute_difference_as_percent_of_the_mean_size": 18.2, "mean_absolute_difference_in_changes_between_members_as_percent_of_their_mean_size": 9.6}, "RPBE against rev-vdW-DF2": {"on_each_member's_sign": {"agree": 1, "disagree": 0, "too_close_to_tell": 2}, "on_each_pair's_order": {"agree": 2, "disagree": 0, "too_close_to_tell": 1}, "mean_difference": 0.5, "mean_absolute_difference_as_percent_of_the_mean_size": 194.8, "mean_absolute_difference_in_changes_between_members_as_percent_of_their_mean_size": 104.1}}}, {"quantity": "the barrier, as the rise from the reactants to the highest of them, the top and the products, in eV", "methods_and_checks": ["Plane-wave PAW DFT. rev-vdW-DF2 made the structures and vibrations, from starts that learned potentials proposed, and r²SCAN+rVV10, optB88-vdW and RPBE are single points on those structures. optB88-vdW is close kin to rev-vdW-DF2, so their agreement shows little, and RPBE has no dispersion, so it binds large fragments too weakly. A star marks what is adsorbed. Each fragment is alone in its cell on a clean face, where a film that grows is crowded and rough. Energies are electronic, with no zero-point energy unless they say so. Against 15 barriers of small molecules on Ru, Rh, Ir and NiAl, derived from measurements (three are those of functionals that match molecular beams, one of them RPBE), the mean absolute error was 0.41 eV (46% of the mean size) in rev-vdW-DF2, 0.50 (55%) in r²SCAN+rVV10, 0.35 (39%) in optB88-vdW and 0.16 (18%) in RPBE. On average rev-vdW-DF2 put the 7 from the gas 0.56 eV (77%) too low, the 5 splittings on the surface 0.29 eV (31%) too low and the 3 recombinations 0.28 eV (22%) too high. In rev-vdW-DF2, 29 differences between them of over 0.2 eV (0.87 on average) were 58% off, and 86% had the right sign. So rev-vdW-DF2 missed our pass mark (0.2 eV and 25%, with differences under 50% off and 85% right in sign). RPBE met it. Trends between faces are barely tested. No measured case had a halogen, a precursor or a large ligand, or was on Mo or a silicide. In all 26 whole reactions that were checked against tabulated enthalpies (of metal halides, carbonyls and RuO₄), all four methods put the way from the gaseous precursor to the film too far uphill, by a mean 1.6 to 1.9 eV a molecule (47% to 57% of the mean size). Their spread doesn't show this error, and how it's shared among the steps is unknown."], "members": [{"member": "Ir(100)", "note": "The Ir–C distance is already 2.77 Å in the minimum before this saddle, which is past what counts as a bond. ", "r²SCAN+rVV10": 0.57, "optB88-vdW": 0.75, "RPBE": 1.45}, {"member": "Ir(111)", "rev-vdW-DF2": 0.68, "r²SCAN+rVV10": 0.62, "optB88-vdW": 0.78, "RPBE": 1.55}, {"member": "Ir(211)", "rev-vdW-DF2": 0.89, "r²SCAN+rVV10": 0.91, "optB88-vdW": 0.94, "RPBE": 1.07}]}]}